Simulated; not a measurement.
{"formula": "PbFe2I8", "space_group": "C2/m", "property": "altermagnetism and spin splitting", "method": {"name": "r²SCAN+U+rVV10 (U = 2.5 eV on Fe)", "program": "dft", "known_error": "Its classing of a given order agreed with a second analysis for all 137 antiferromagnets in our tests, so it is as sure as the calculated order and structure."}, "notes": ["In the calculated order, spins are opposed in all of the Fe–Fe pairs at 5.19 Å and in none at 5.56 Å. The real crystal's pattern can be another.", "The values leave out spin–orbit coupling.", "The remaining notes are on the crystal's structure and ground state.", "In our tests on five chlorides and bromides, the gap in r²SCAN with a U was up to 1.5 eV too narrow.", "With spin–orbit coupling a gap in r²SCAN+U+rVV10 is usually too narrow, so it needn't be nearer the real one than the gap without.", "r²SCAN+U+rVV10 can choose the wrong magnetic order, or give one to a crystal that really has none."], "caution": "The crystal's structure or ground state is in some doubt; see the notes after the results.", "structure": {"cell": {"a": 15.198, "b": 8.535, "c": 7.092, "beta": 94.62}, "sites": [["Pb", "2a", 0, 0, 0], ["Fe", "4i", 0.1778, 0, 0.6277], ["I", "4i", 0.1817, 0, 0.2658], ["I", "4i", 0.3356, 0, 0.7635], ["I", "8j", 0.0925, 0.2435, 0.7341]], "relaxed_in": "r²SCAN+U+rVV10 (U = 2.5 eV on Fe)", "starting_structure": "a calculated one from the Alexandria database"}, "values": {"is_altermagnet": false, "largest_spin_moment_within_a_sphere_μB": 3.8}, "ground_state": {"method": "r²SCAN+U+rVV10", "program": "dft", "energy_above_hull_meV_per_atom": 80, "magnetic_order": "antiferromagnetic"}, "notes_on_the_results": {"notes": ["It isn't an altermagnet, since a translation takes one spin's atoms to the other's, which makes the two spins' bands the same at every k-point. None of the orders that were searched is one.", "The remaining notes are on the crystal's structure and ground state.", "The crystal's relaxation moved far from the starting structure.", "The ground state's band edges weren't searched for again with spin–orbit coupling, so its gap with that may be too wide."]}}